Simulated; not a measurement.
{"formula": "SrAg2Al3", "space_group": "P6/mmm", "property": "relaxed structure and formation energy", "method": {"name": "r²SCAN", "program": "dft", "known_error": "On alloys and other crystals with few anions or none in our tests, it missed measured formation enthalpies by 0.05 eV per atom and volumes by 1.5% on average. Its competing phases and elements may have used any of our builds. Put on one zero, their energies agreed within 0.13 meV per atom in nine of ten, but about one magnetic run in fifty ended in another state."}, "notes": ["A learned potential took the relaxation's first steps, and DFT finished it. No distortion of lower symmetry was looked for, except any that an order of spins or orbitals brings, so the crystal may be unstable against one.", "The hull is built from a list of measured and predicted phases of these elements, in the same method. Most of those were relaxed by a learned potential and then loosely by DFT, which in a few left the potential's cell as it was.", "In our tests the cohesive energies of 22 transition metals missed by 0.4 eV per atom on average, and a compound carries its elements' errors in proportion.", "The states at the Fermi level are averaged over about 0.1 eV.", "The formation energy is relative to fcc Sr (ferromagnetic in r²SCAN, unlike the real metal; the moments lower that metal by about 8 meV per Sr atom), fcc Ag and fcc Al.", "Our list of phases has no other structure of this formula, so none was compared."], "structure": {"cell": {"a": 5.63, "c": 4.41}, "sites": [["Sr", "1a", 0, 0, 0], ["Ag", "2c", "1/3", "2/3", 0], ["Al", "3g", 0.5, 0, 0.5]], "relaxed_in": "r²SCAN", "before_relaxation": {"source": "a calculated one from the Alexandria database", "space_group": "P6/mmm", "cell": {"a": 5.665, "c": 4.448}, "sites": [["Sr", "1a", 0, 0, 0], ["Ag", "2c", "1/3", "2/3", 0], ["Al", "3g", 0.5, 0, 0.5]]}}, "values": {"formation_energy_eV_per_atom": -0.302, "energy_above_hull_meV_per_atom": 0, "cohesive_energy_eV_per_atom": 3.35, "band_gap_eV": 0.0, "states_at_fermi_level_per_eV_per_atom": 0.26, "unenhanced_sommerfeld_coefficient_mJ_per_K2_per_mol_of_atoms": 0.61, "density_g_per_cm3": 5.27, "volume_Å3_per_atom": 20.17, "magnetic_order": "none", "dimensions_of_bonding": 3, "is_polar": false, "nearest_neighbours_Å": {"Ag–Al": 2.74, "Sr–Ag": 3.25}, "neighbours": {"Sr": "6 Ag at 3.25 Å and 12 Al at 3.58 Å", "Ag": "6 Al at 2.74 Å, 3 Sr at 3.25 Å and 3 Ag at 3.25 Å", "Al": "4 Ag at 2.74 Å, 4 Al at 2.81 Å and 4 Sr at 3.58 Å [icosahedron]"}, "lowest_mixture_of_other_formulas": [{"formula": "Sr2Ag5Al5", "space_group": "Amm2", "share_of_atoms": 0.571, "formation_energy_eV_per_atom": -0.289, "structure_is_by_analogy": true}, {"formula": "SrAgAl3", "space_group": "I4mm", "share_of_atoms": 0.238, "formation_energy_eV_per_atom": -0.3, "structure_is_from": "the Materials Project"}, {"formula": "SrAg2Al5", "space_group": "Immm", "share_of_atoms": 0.191, "formation_energy_eV_per_atom": -0.208, "structure_is_from": "OQMD"}], "energy_above_that_mixture_meV_per_atom": -25}, "notes_on_the_results": {"notes": ["The relaxed crystal is itself among the listed phases, one from Alexandria.", "No lower state came from starting with parallel spins."]}, "run_times": {"relaxation_and_ground_state": ["The learned potential PET-MAD, first guess at the structure, which DFT may not use (6 atoms): 8 s on 4 vCPUs (AMD EPYC).", "r²SCAN single point, 5 runs (6 atoms): from 6 s (392 k-points, light settings) to 10 s (891 k-points) on 4 vCPUs (AMD EPYC), summing to 39 s.", "r²SCAN relaxation (6 atoms, 441 k-points, 5 steps): 10 s on 4 vCPUs (AMD EPYC).", "r²SCAN single point with band energies (6 atoms, 441 k-points, bands at 166 k-points): 7 s on 4 vCPUs (AMD EPYC).", "Together these used 4.3 vCPU-minutes."]}}